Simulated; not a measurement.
{"material": "amorphous SiO₂/largely crystalline HfO₂ with an oxide layer of 50% Ba and 50% P", "family": "dipole layers between amorphous silica and largely crystalline hafnia", "design": {"dopant": "P", "codopant": "Ba", "share": 50}, "added_cations_1e14_per_cm2": {"Ba": 3.63, "P": 3.63}, "method": "Learned potentials made this structure. NEP89 quenched the two films, and PET-MAD relaxed them, and then, with every mass set to 25 u, melted the middle of the stack at 5000 K, held it at 3200 K for 4.5 ps, cooled it to 1400 K in 9 ps and then to 100 K, and relaxed it. r²SCAN at 500 eV (PAW, Γ point, dipole correction) then relaxed it for up to 12 steps, towards 0.12 eV/Å. Atoms tagged 0 stayed where the potentials put them, and those tagged 2 moved as one body. The undoped stacks' and crystalline oxides' values were calculated beforehand in the DFT code, with the same PAW files. A threshold shift is the vacuum step of a blank, which is the same stack with a layer of HfO₂, less this stack's. In trials with P alone, no chain of bonds joined the silica to the hafnia in 3 of 16 cells. The shift of such a cell is that of two separate faces with the oxide between them, and not of a bonded gate stack.", "check_against_measurements": "This method missed its check: for six elements, differences between mean shifts were 0.32 V off, where 0.25 was allowed and predicting no change gives 0.44. That supports a large change's direction, and not its size. The other quantities are unchecked. No measured shift was compared for Ba. No measured shift was compared for P.", "limits": "There is no silicon channel, gate metal or fixed charge, and the layer was put at the interface by hand. The potentials have no explicit long-range electrostatics. PET-MAD's energies favour large dipoles more than r²SCAN's do, so it probably exaggerates differences between layers. The slab's free faces can set its gap. The melt's height is fixed by an assumed volume for each oxide, which the added thickness mostly repeats.", "note": "This is one small glass. Its step scatters from glass to glass by 0.6 to 1.2 V, depending on the layer, so only the mean of many is a prediction. A state's shares are as the DFT code divides it among the atoms, and another division would give other shares.", "zero_of_the_shifts": "The blank only adds HfO₂ to HfO₂, which should shift nothing, yet its vacuum step lies 0.26 ± 0.05 V from that of the stack with no layer, for an unknown cause. So the zero of these shifts is unsure by about that much, and those from the blank were mostly more negative than the measured ones.", "threshold_shift_of_all_cells_V": {"mean": -0.84, "standard_error": 0.082, "cells": 128, "mean_from_the_stack_with_no_layer": -0.575}, "r2SCAN": {"vacuum_step_hafnia_less_silica_eV": 0.061, "slab_gap_eV": 4.062, "highest_filled_state_shares": {"Si": 0.0, "O": 0.89, "Hf": 0.05, "Ba": 0.06, "P": 0.0}, "lowest_empty_state_shares": {"Si": 0.28, "O": 0.7, "Hf": 0.01, "Ba": 0.01, "P": 0.0}, "threshold_shift_V": -1.328, "largest_force_left_eV_per_angstrom": 0.099, "dopants": {"Ba": {"effective_coordination_number": 5.31, "oxygen_bond_angstrom": 2.656, "share_of_its_oxygens_on_Si": 0.35, "share_of_its_oxygens_on_Hf": 0.5}, "P": {"effective_coordination_number": 3.93, "oxygen_bond_angstrom": 1.537, "share_of_its_oxygens_on_Si": 0.0, "share_of_its_oxygens_on_Hf": 0.73}}, "Si_O_Si_bridges": 46, "oxygens_on_one_Si": 4, "O_O_bonds": 0}, "structure_from_the_learned_potentials": {"cell_angstrom": [10.5, 10.5, 30.0], "elements": "Si O Si O O O O O O Si O O Si O O O Si O O O Si O O O Si O O O O O Si O Si Si Si Si Si Si O O O O O Si Si O O O Si O O Si O Si Si O O Si O Si O O O O Si O O O O O Si O O O O Hf O O O O Hf O O Hf O Hf Hf O O O O O Hf O Hf O Hf O Hf Hf Hf O Hf O Hf O Hf O Hf O O Hf O O Hf O Hf O O O O O O Hf Hf Hf Hf O O O O Hf O O O O O O O O O Hf O O O O Ba O O O O O P O P O O P O Ba O Ba O O P Ba", "tags": "1101011001111011100000001111101011110001110010010010100110011011100100011222211212221212111121121112121222112221121122111211122112222222111122121111111111111111111111", "positions_angstrom": [[1.461, 5.132, 13.442], [9.754, 2.555, 11.701], [9.562, 9.841, 6.473], [0.345, 6.919, 11.408], [8.583, 8.67, 5.865], [1.095, 4.077, 12.297], [1.782, 1.625, 11.834], [3.155, 3.699, 8.028], [9.185, 4.072, 5.768], [3.857, 5.599, 11.524], [3.064, 0.185, 10.035], [0.012, 9.517, 11.158], [8.024, 8.041, 9.55], [2.905, 9.26, 7.761], [4.572, 8.551, 9.754], [5.873, 3.29, 9.945], [3.141, 9.213, 9.351], [1.441, 1.63, 7.464], [7.373, 2.01, 5.948], [2.531, 6.176, 7.478], [7.741, 3.559, 6.399], [5.068, 5.57, 7.758], [2.299, 7.861, 5.538], [6.284, 1.317, 8.219], [3.157, 0.796, 11.554], [1.189, 3.042, 9.772], [9.621, 7.691, 9.354], [4.819, 4.363, 12.056], [8.479, 0.439, 12.429], [8.574, 0.166, 7.49], [8.955, 9.54, 11.743], [7.752, 3.458, 8.055], [5.591, 8.08, 10.97], [6.974, 2.491, 9.076], [5.519, 3.005, 11.496], [8.303, 1.883, 11.652], [7.122, 0.737, 6.963], [2.515, 6.272, 5.861], [0.587, 4.054, 7.484], [3.35, 10.226, 12.69], [6.936, 2.604, 12.28], [3.449, 5.447, 9.955], [2.121, 0.061, 5.56], [1.067, 1.28, 5.895], [9.692, 6.687, 12.566], [4.037, 5.784, 5.384], [10.129, 0.573, 5.561], [1.886, 8.272, 9.846], [3.575, 5.255, 8.312], [0.416, 9.106, 6.985], [8.536, 5.661, 12.464], [7.108, 8.424, 6.564], [1.821, 4.565, 14.91], [5.492, 5.781, 6.198], [1.964, 9.177, 6.435], [8.1, 9.439, 10.37], [6.053, 9.088, 12.076], [1.657, 3.068, 8.2], [7.347, 8.009, 8.124], [0.815, 2.813, 11.342], [6.898, 7.222, 10.397], [6.373, 9.893, 6.405], [4.753, 6.902, 11.744], [4.47, 1.803, 11.665], [0.369, 8.122, 10.331], [0.985, 2.749, 5.186], [1.237, 5.369, 5.312], [7.998, 1.766, 10.081], [6.233, 7.219, 5.932], [6.572, 4.59, 5.872], [0.334, 4.105, 5.883], [6.962, 8.458, 15.155], [4.714, 6.381, 16.14], [2.366, 8.196, 22.994], [0.603, 3.262, 24.809], [4.115, 7.082, 23.28], [5.861, 5.675, 22.795], [2.409, 4.923, 18.166], [4.04, 4.502, 20.415], [7.619, 0.455, 24.746], [4.26, 8.203, 19.498], [4.111, 3.266, 24.807], [0.61, 0.453, 24.751], [4.109, 1.831, 23.282], [9.286, 1.371, 18.927], [0.615, 7.079, 23.287], [9.377, 5.468, 20.664], [7.607, 3.265, 24.805], [9.042, 9.154, 20.165], [2.464, 7.154, 16.138], [9.262, 6.701, 19.046], [0.448, 6.89, 21.11], [9.358, 4.415, 24.382], [6.087, 9.079, 20.159], [5.742, 5.408, 20.7], [2.354, 0.419, 22.797], [7.596, 7.978, 19.534], [0.529, 4.485, 20.142], [7.792, 1.555, 17.662], [2.357, 4.414, 24.382], [2.372, 0.901, 20.517], [5.859, 2.946, 22.987], [0.412, 8.254, 19.538], [4.108, 5.706, 24.748], [0.605, 1.828, 23.28], [4.122, 8.514, 24.809], [5.741, 0.571, 20.609], [0.921, 9.875, 20.448], [5.86, 4.416, 24.376], [7.615, 8.515, 24.807], [5.866, 8.199, 22.985], [3.06, 5.132, 16.371], [0.114, 9.312, 17.768], [9.358, 5.675, 22.801], [2.306, 5.477, 20.23], [6.011, 6.557, 18.981], [9.368, 9.667, 24.378], [9.369, 8.196, 22.993], [0.572, 1.781, 21.195], [2.311, 7.378, 19.341], [6.325, 1.061, 18.804], [0.62, 8.512, 24.814], [5.651, 3.775, 17.796], [7.293, 5.006, 17.776], [9.522, 0.569, 20.695], [7.61, 1.831, 23.276], [5.868, 9.664, 24.377], [7.603, 6.792, 21.2], [4.291, 6.944, 21.089], [5.863, 0.422, 22.795], [7.606, 5.707, 24.754], [7.615, 7.082, 23.281], [4.112, 0.455, 24.75], [2.356, 2.943, 22.997], [9.364, 0.422, 22.79], [2.352, 5.67, 22.799], [9.354, 8.45, 15.843], [8.43, 3.458, 17.448], [4.187, 1.727, 21.182], [6.223, 1.936, 16.095], [0.609, 5.704, 24.759], [2.367, 9.664, 24.382], [7.612, 1.31, 21.185], [9.357, 2.949, 22.988], [9.044, 8.25, 12.772], [4.205, 3.487, 15.769], [1.756, 8.689, 13.735], [3.778, 9.931, 20.161], [8.963, 0.342, 16.47], [6.581, 4.4, 15.688], [0.644, 10.181, 15.454], [4.239, 8.479, 17.466], [7.863, 8.048, 16.273], [7.563, 4.594, 19.867], [3.916, 7.743, 16.171], [7.554, 8.731, 17.6], [7.897, 6.525, 16.47], [5.641, 3.342, 16.285], [4.133, 8.586, 14.947], [0.62, 2.915, 17.846], [2.286, 1.583, 18.789], [6.51, 6.236, 13.766], [0.298, 6.257, 13.742], [2.758, 5.858, 12.716], [10.084, 9.778, 16.417], [5.643, 0.023, 13.997]]}, "structure_after_r2SCAN": {"cell_angstrom": [10.5, 10.5, 30.0], "elements": "Si O Si O O O O O O Si O O Si O O O Si O O O Si O O O Si O O O O O Si O Si Si Si Si Si Si O O O O O Si Si O O O Si O O Si O Si Si O O Si O Si O O O O Si O O O O O Si O O O O Hf O O O O Hf O O Hf O Hf Hf O O O O O Hf O Hf O Hf O Hf Hf Hf O Hf O Hf O Hf O Hf O O Hf O O Hf O Hf O O O O O O Hf Hf Hf Hf O O O O Hf O O O O O O O O O Hf O O O O Ba O O O O O P O P O O P O Ba O Ba O O P Ba", "tags": "1101011001111011100000001111101011110001110010010010100110011011100100011222211212221212111121121112121222112221121122111211122112222222111122121111111111111111111111", "positions_angstrom": [[1.529, 5.072, 13.42], [9.784, 2.493, 11.696], [9.562, 9.841, 6.473], [0.374, 6.807, 11.357], [8.583, 8.67, 5.865], [1.14, 4.016, 12.287], [1.808, 1.564, 11.809], [3.155, 3.699, 8.028], [9.185, 4.072, 5.768], [3.909, 5.553, 11.519], [3.085, 0.1, 10.05], [0.053, 9.421, 11.137], [8.057, 7.991, 9.535], [2.905, 9.26, 7.761], [4.585, 8.459, 9.727], [5.897, 3.26, 9.958], [3.158, 9.144, 9.35], [1.441, 1.63, 7.464], [7.373, 2.01, 5.948], [2.531, 6.176, 7.478], [7.741, 3.559, 6.399], [5.068, 5.57, 7.758], [2.299, 7.861, 5.538], [6.284, 1.317, 8.219], [3.178, 0.719, 11.564], [1.197, 3.019, 9.766], [9.644, 7.62, 9.323], [4.83, 4.289, 12.062], [8.535, 0.363, 12.398], [8.574, 0.166, 7.49], [8.997, 9.456, 11.721], [7.752, 3.458, 8.055], [5.622, 8.027, 10.95], [6.996, 2.475, 9.083], [5.538, 2.935, 11.5], [8.336, 1.814, 11.641], [7.122, 0.737, 6.963], [2.515, 6.272, 5.861], [0.587, 4.054, 7.484], [3.36, 10.159, 12.706], [6.956, 2.514, 12.27], [3.479, 5.426, 9.951], [2.121, 0.061, 5.56], [1.067, 1.28, 5.895], [9.746, 6.582, 12.535], [4.037, 5.784, 5.384], [10.129, 0.573, 5.561], [1.912, 8.181, 9.812], [3.575, 5.255, 8.312], [0.416, 9.106, 6.985], [8.606, 5.539, 12.438], [7.108, 8.424, 6.564], [1.957, 4.482, 14.858], [5.492, 5.781, 6.198], [1.964, 9.177, 6.435], [8.151, 9.392, 10.339], [6.08, 9.077, 12.015], [1.657, 3.068, 8.2], [7.347, 8.009, 8.124], [0.842, 2.756, 11.338], [6.937, 7.17, 10.381], [6.373, 9.893, 6.405], [4.829, 6.836, 11.742], [4.493, 1.73, 11.642], [0.4, 8.029, 10.308], [0.985, 2.749, 5.186], [1.237, 5.369, 5.312], [8.03, 1.736, 10.064], [6.233, 7.219, 5.932], [6.572, 4.59, 5.872], [0.334, 4.105, 5.883], [7.109, 8.452, 15.098], [4.83, 6.328, 16.0], [2.591, 7.977, 22.888], [0.828, 3.044, 24.703], [4.34, 6.863, 23.175], [6.085, 5.457, 22.689], [2.59, 4.807, 18.089], [4.24, 4.314, 20.288], [7.844, 0.237, 24.64], [4.503, 8.021, 19.438], [4.336, 3.048, 24.702], [0.834, 0.235, 24.646], [4.334, 1.612, 23.177], [9.474, 1.32, 18.896], [0.84, 6.86, 23.182], [9.567, 5.204, 20.576], [7.832, 3.046, 24.699], [9.313, 8.935, 20.042], [2.586, 7.112, 16.144], [9.231, 6.272, 18.806], [0.599, 6.72, 20.937], [9.582, 4.196, 24.276], [6.32, 8.877, 20.083], [5.971, 5.169, 20.586], [2.578, 0.2, 22.692], [7.824, 7.796, 19.46], [0.771, 4.296, 20.08], [7.959, 1.642, 17.685], [2.582, 4.195, 24.277], [2.626, 0.739, 20.426], [6.084, 2.728, 22.882], [0.706, 8.136, 19.439], [4.332, 5.487, 24.643], [0.83, 1.61, 23.174], [4.346, 8.296, 24.703], [5.962, 0.365, 20.515], [1.198, 9.688, 20.365], [6.085, 4.197, 24.271], [7.839, 8.296, 24.701], [6.09, 7.98, 22.88], [3.194, 5.074, 16.312], [0.247, 9.23, 17.708], [9.583, 5.456, 22.696], [2.525, 5.32, 20.179], [6.26, 6.354, 18.884], [9.593, 9.448, 24.272], [9.593, 7.978, 22.888], [0.796, 1.567, 21.09], [2.556, 7.224, 19.262], [6.534, 0.854, 18.713], [0.844, 8.293, 24.709], [6.234, 3.484, 17.849], [7.769, 5.012, 17.714], [9.737, 0.38, 20.591], [7.835, 1.612, 23.17], [6.093, 9.445, 24.272], [7.855, 6.599, 21.098], [4.5, 6.728, 20.996], [6.087, 0.203, 22.689], [7.831, 5.489, 24.648], [7.84, 6.863, 23.176], [4.336, 0.237, 24.645], [2.581, 2.724, 22.891], [9.588, 0.203, 22.685], [2.576, 5.452, 22.693], [9.533, 8.539, 15.684], [8.872, 3.478, 17.358], [4.429, 1.554, 21.077], [6.511, 1.922, 15.937], [0.834, 5.485, 24.653], [2.591, 9.446, 24.277], [7.838, 1.097, 21.089], [9.582, 2.73, 22.883], [9.075, 8.144, 12.719], [4.469, 3.479, 15.968], [1.76, 8.666, 13.833], [4.012, 9.734, 20.115], [9.068, 0.345, 16.505], [6.793, 4.436, 15.731], [0.797, 10.323, 15.507], [4.442, 8.378, 17.409], [8.082, 8.006, 16.147], [7.787, 4.317, 19.896], [4.044, 7.687, 16.116], [7.798, 8.558, 17.532], [8.206, 6.483, 16.208], [5.954, 3.299, 16.322], [4.2, 8.553, 14.9], [0.904, 2.696, 17.699], [2.537, 1.331, 18.668], [6.606, 6.203, 13.775], [0.363, 6.193, 13.719], [2.798, 5.824, 12.683], [10.213, 9.821, 16.406], [5.708, -0.021, 14.018]]}, "run_times": ["melt and quench of 2 cells with the learned potential PET-MAD, 64 runs (166 atoms): 2,567 to 7,205 s each on 4 vCPUs (AMD EPYC, Intel Xeon).", "r²SCAN relaxation, 128 runs (166 atoms): 124 to 1,775 s each on 16 vCPUs (AMD EPYC, Intel Xeon).", "HSE06 single point, 4 runs (166 atoms): 391 to 830 s each on 16 vCPUs (AMD EPYC)."]}